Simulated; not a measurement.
{"material": "amorphous As₂₃Sn₁₂Te₆₅", "family": "selector and phase-change alloys", "design": {"base": "Te", "second": "As", "second_percent": 23, "third": "Sn", "third_percent": 12, "fourth": null, "fourth_percent": 0}, "nominal_atomic_percent": {"As": 23.0, "Sn": 12.0, "Te": 65.0}, "method": "One cell of this glass, which learned potentials quenched from the melt and DFT then relaxed. One cell's values scatter about the glass's. The melts were cooled under a load, which was chosen to bring six trial glasses near their measured densities. So fast a quench leaves more disorder than a real glass has, and the composition may really crystallise or unmix. The cells were relaxed in r²SCAN+rVV10 at one k-point, without spin, first by VASP and then more tightly by our DFT code, which moved this cell's atoms by up to 0.38 Å. The density, the neighbours, the spectrum and HSE06's levels are our DFT code's, of the cells as it left them. The moduli, the formation energy and any dielectric constant are VASP's, of the cells as VASP had left them. A cell counts as relaxed if no force is over 0.15 eV/Å. A learned potential proposes how the ions follow a strain or a field, and directions in which it slides are pinned. That can leave one cell's modulus a fifth too high. The moduli are Voigt's averages, an upper bound. Neighbours are counted within 0.4 Å of the sum of their covalent radii but not across four-membered rings, and their means are over the atoms. The mean bond length averages each kind of bond's median. The formation energy is from the elements' crystals and molecules, whose runs had their own cutoff and k-meshes, with no correction. The electrons' responses are plain r²SCAN's. The spectrum is our DFT code's, of independent electrons on a 2×2×2 mesh, with the empty bands raised by HSE06's shift. Tauc's line is fitted where α is 100,000 to 400,000 per cm. The index is at 1550 nm, from that spectrum alone. The index leaves out the defects' absorption, below the Tauc gap or under 0.25 eV in r²SCAN. A nearly gapless cell's index can be a fifth from the others'. In plain r²SCAN this cell's gap is 0.33 eV at Γ, but 0.12 eV on the spectrum's mesh, so a gap at Γ overstates its band gap.", "check_against_measurements": {"summary": "Against measurements on chalcogenide films and glasses, this method's mean error, and its root-mean-square error in a change, were: density 3% low and 4% (32 cases, and 1 with no value); Young's modulus 14% low and 20% (32 cases); index 7% high and 11% (18 cases); dielectric constant κ 4% high and 24% (8 cases, and 2 with no value); Tauc gap 22% low and 29% (27 cases). Over amorphous materials of all sorts, they were 1% high and 2% for 50 bond lengths, and 1% high and 13% for 53 coordination numbers. Between like materials the Tauc gap did no better than predicting no change. There were too few cases to judge dielectric constant κ. No formation energy or thermal conductivity was compared. The check didn't have our DFT code's relaxation, spectra and levels, so the errors with those are untested.", "properties": {"density": {"bar": "met", "least_change_taken_as_resolved": "10%"}, "Young's modulus": {"bar": "missed, with an error in a change of 20%, against a bar of 13% and 44% for predicting no change", "least_change_taken_as_resolved": "22%"}, "refractive index": {"bar": "missed, with an error in a change of 11%, against a bar of 3.5% and 22% for predicting no change", "least_change_taken_as_resolved": "13%"}, "mean bond length": {"bar": "missed, with an error in a change of 2.7% among films, against a bar of 2% and 22% for predicting no change", "least_change_taken_as_resolved": "4%"}, "mean coordination number": {"bar": "missed, with an error in a change of 13% (15% among films), against a bar of 10% and 69% for predicting no change", "least_change_taken_as_resolved": "17%"}}, "failed": {"Tauc gap, between like materials": "an error in a change of 29%, against a bar of 9% and 24% for predicting no change"}}, "atoms_in_the_cell": {"As": 22, "Sn": 12, "Te": 63}, "density_g_per_cm3": 5.689, "youngs_modulus_gpa": null, "mean_coordination": 2.536, "mean_bond_length_angstrom": 2.783, "formation_energy_ev_per_atom": 0.037, "refractive_index": 4.768, "tauc_gap_ev": 0.348, "bulk_modulus_gpa": null, "shear_modulus_gpa": null, "hse06_gap_between_levels_at_gamma_ev": 0.502, "failures": ["It gave no response to a field. As VASP had left it, its gap in r²SCAN is under 0.25 eV, which is too narrow for a finite field."], "structure_from_the_learned_potential": {"cubic_cell_side_angstrom": 14.6, "positions_angstrom": {"As": [[13.451, 5.236, 13.078], [2.669, 10.105, 10.877], [9.748, 5.767, 13.583], [6.41, 1.443, 7.64], [6.11, 5.905, 12.775], [0.249, 6.346, 0.21], [8.364, 9.072, 11.171], [3.175, 13.661, 4.84], [6.558, 14.209, 11.578], [11.753, 7.11, 12.881], [2.062, 0.359, 13.499], [11.268, 1.893, 8.169], [7.621, 10.984, 6.09], [9.748, 1.37, 10.034], [12.008, 11.044, 4.085], [6.899, 5.303, 6.675], [11.588, 14.595, 5.035], [8.972, 8.978, 6.778], [5.063, 10.798, 10.873], [9.224, 12.891, 2.766], [10.252, 12.503, 5.014], [2.533, 4.02, 11.845]], "Sn": [[12.94, 4.729, 9.225], [13.169, 14.086, 1.238], [13.385, 0.814, 11.287], [0.245, 0.698, 6.971], [12.829, 7.048, 5.479], [10.658, 3.833, 4.816], [7.33, 11.731, 14.237], [4.168, 4.478, 4.157], [0.273, 9.922, 13.852], [7.866, 3.663, 1.937], [2.72, 0.271, 9.776], [0.935, 9.995, 2.961]], "Te": [[2.786, 2.077, 5.525], [1.255, 11.998, 0.806], [10.488, 5.227, 1.613], [0.186, 5.121, 6.621], [3.142, 5.065, 14.284], [13.6, 8.931, 7.666], [3.581, 14.23, 2.258], [8.046, 6.57, 4.616], [11.8, 11.448, 11.549], [9.998, 9.68, 13.371], [8.479, 12.392, 11.608], [5.758, 13.655, 9.105], [4.007, 2.822, 1.033], [5.715, 13.675, 5.742], [3.474, 10.983, 4.343], [0.673, 2.344, 9.434], [3.006, 8.161, 1.896], [6.241, 6.082, 2.562], [13.505, 2.979, 5.342], [8.431, 12.475, 8.409], [0.42, 6.08, 11.107], [13.302, 8.359, 1.018], [14.504, 13.804, 4.207], [4.433, 6.098, 6.484], [1.788, 6.442, 3.686], [0.999, 13.299, 11.753], [11.365, 13.975, 13.389], [7.263, 0.127, 0.343], [12.395, 14.145, 8.291], [11.2, 3.056, 11.458], [5.183, 11.141, 2.114], [0.229, 2.26, 13.478], [10.659, 5.736, 7.002], [1.811, 12.73, 7.774], [8.54, 7.706, 0.305], [9.461, 1.446, 13.736], [7.079, 14.518, 3.379], [1.704, 8.449, 7.051], [11.721, 11.559, 1.524], [1.722, 1.746, 2.48], [10.568, 10.421, 8.252], [14.358, 4.754, 2.248], [6.139, 9.127, 12.606], [12.307, 3.253, 0.808], [8.324, 6.332, 11.119], [10.403, 8.999, 4.073], [14.389, 11.641, 6.078], [4.75, 12.622, 12.77], [7.626, 2.906, 9.634], [3.968, 1.619, 12.084], [2.733, 8.679, 13.171], [4.762, 5.089, 10.68], [5.396, 9.9, 6.949], [10.716, 0.719, 2.625], [6.91, 8.223, 8.582], [4.01, 2.504, 8.066], [6.855, 3.554, 13.746], [6.724, 3.091, 5.219], [7.773, 10.221, 3.192], [13.766, 9.551, 11.305], [3.013, 7.925, 9.423], [11.3, 7.07, 10.287], [9.565, 1.417, 6.226]]}}, "structure_relaxed_by_dft": {"cubic_cell_side_angstrom": 14.803, "positions_angstrom": {"As": [[13.4, 5.442, 13.107], [2.475, 10.14, 11.237], [9.817, 5.616, 13.683], [6.637, 1.538, 7.841], [5.991, 5.796, 13.239], [14.77, 6.338, 0.172], [8.155, 8.895, 11.254], [3.427, 13.538, 4.606], [6.743, 14.204, 11.588], [11.628, 7.209, 12.952], [1.804, 0.362, 13.582], [11.489, 2.008, 8.187], [8.246, 11.286, 6.574], [9.97, 1.5, 10.064], [12.266, 11.192, 4.264], [7.076, 6.03, 6.325], [11.986, 14.675, 5.091], [9.789, 9.383, 7.106], [4.838, 10.842, 11.002], [9.285, 13.162, 2.912], [10.519, 12.699, 5.071], [2.519, 4.1, 12.282]], "Sn": [[12.936, 5.281, 9.107], [13.571, 13.906, 1.409], [13.801, 1.239, 11.17], [0.481, 0.849, 7.015], [12.954, 6.874, 5.289], [10.824, 3.419, 4.892], [7.45, 11.534, 14.063], [4.059, 4.779, 4.466], [0.136, 9.896, 14.056], [7.471, 3.491, 2.248], [2.86, 0.583, 9.808], [1.093, 10.326, 3.001]], "Te": [[3.147, 2.147, 5.497], [1.287, 12.102, 0.541], [9.93, 5.28, 2.752], [0.177, 4.866, 6.358], [3.061, 4.981, 14.754], [13.494, 8.246, 7.88], [3.807, 14.313, 2.098], [7.493, 7.39, 4.076], [11.898, 11.598, 12.683], [9.798, 9.68, 14.092], [8.473, 12.212, 11.43], [6.047, 14.022, 9.066], [4.371, 2.759, 1.025], [5.856, 13.607, 5.732], [3.683, 10.969, 4.182], [0.777, 2.707, 9.397], [2.874, 8.147, 2.009], [5.846, 5.975, 2.349], [13.7, 2.835, 5.002], [9.331, 12.968, 8.454], [0.144, 6.642, 11.357], [13.392, 8.412, 1.055], [14.667, 13.767, 4.264], [4.497, 6.569, 6.573], [1.573, 6.244, 3.614], [0.788, 13.734, 11.622], [12.109, 14.317, 13.42], [7.841, 14.312, 0.28], [12.854, 14.607, 8.634], [11.464, 3.2, 11.416], [5.676, 11.3, 1.561], [14.799, 2.256, 13.748], [10.81, 5.572, 6.842], [2.145, 13.106, 7.75], [8.635, 7.363, 0.482], [9.645, 0.928, 13.628], [7.442, 0.101, 3.918], [1.357, 8.919, 7.302], [11.909, 11.518, 1.685], [2.049, 1.674, 2.488], [11.446, 11.056, 8.267], [14.052, 4.694, 2.086], [5.949, 9.135, 12.688], [11.508, 3.981, 0.828], [8.15, 6.188, 11.583], [10.634, 9.104, 4.573], [0.17, 11.813, 6.285], [4.694, 12.892, 12.661], [7.892, 3.071, 9.601], [3.807, 1.793, 12.375], [2.671, 8.729, 13.496], [4.594, 5.292, 11.073], [6.087, 10.244, 7.587], [11.439, 1.037, 2.794], [7.021, 8.051, 8.972], [4.311, 2.789, 8.083], [6.957, 3.439, 13.968], [6.96, 3.627, 5.337], [7.916, 10.868, 3.139], [13.819, 9.337, 11.526], [2.815, 8.147, 9.515], [11.035, 7.204, 10.386], [9.777, 1.118, 6.399]]}}, "structure_as_vasp_had_left_it": {"cubic_cell_side_angstrom": 14.775, "positions_angstrom": {"As": [[13.43, 5.444, 13.122], [2.481, 10.05, 11.129], [9.843, 5.783, 13.739], [6.608, 1.536, 7.816], [5.981, 5.886, 13.213], [0.025, 6.365, 0.219], [8.176, 8.969, 11.182], [3.414, 13.544, 4.641], [6.688, 14.214, 11.554], [11.703, 7.284, 12.884], [1.85, 0.478, 13.599], [11.435, 1.898, 8.187], [8.19, 11.21, 6.477], [9.911, 1.499, 10.09], [12.275, 11.141, 4.188], [7.02, 5.886, 6.391], [11.977, 14.589, 5.078], [9.736, 9.294, 6.991], [4.828, 10.823, 10.9], [9.305, 13.068, 2.835], [10.5, 12.615, 5.01], [2.498, 4.152, 12.182]], "Sn": [[13.029, 5.143, 9.2], [13.451, 13.985, 1.291], [13.687, 1.19, 11.278], [0.443, 0.754, 7.071], [12.911, 6.81, 5.376], [10.807, 3.37, 4.97], [7.351, 11.636, 14.058], [4.092, 4.665, 4.366], [0.223, 9.88, 14.021], [7.483, 3.481, 2.212], [2.844, 0.515, 9.853], [1.07, 10.289, 2.963]], "Te": [[3.061, 2.096, 5.565], [1.317, 12.079, 0.55], [9.99, 5.161, 2.766], [0.211, 4.82, 6.356], [3.048, 5.062, 14.673], [13.526, 8.193, 7.949], [3.75, 14.34, 2.137], [7.564, 7.31, 4.208], [11.984, 11.578, 12.575], [9.78, 9.799, 13.871], [8.512, 12.28, 11.434], [6.02, 13.968, 9.034], [4.228, 2.811, 1.072], [5.869, 13.557, 5.711], [3.669, 10.965, 4.167], [0.737, 2.602, 9.417], [2.88, 8.121, 1.987], [5.944, 6.026, 2.361], [13.69, 2.778, 5.033], [9.249, 12.86, 8.418], [0.28, 6.363, 11.307], [13.371, 8.442, 1.022], [14.613, 13.704, 4.231], [4.441, 6.462, 6.502], [1.593, 6.271, 3.678], [0.767, 13.727, 11.752], [11.819, 14.466, 13.461], [7.682, 14.439, 0.247], [12.778, 14.474, 8.714], [11.42, 3.236, 11.387], [5.598, 11.308, 1.61], [0.065, 2.412, 13.695], [10.772, 5.47, 6.918], [2.084, 13.026, 7.799], [8.878, 7.569, 0.634], [9.451, 1.256, 13.68], [7.435, 0.054, 3.86], [1.384, 8.851, 7.211], [11.852, 11.523, 1.622], [1.92, 1.68, 2.52], [11.379, 10.974, 8.189], [14.084, 4.751, 2.165], [5.971, 9.174, 12.616], [11.583, 3.902, 0.846], [8.202, 6.254, 11.633], [10.624, 9.062, 4.457], [0.164, 11.732, 6.232], [4.647, 12.852, 12.596], [7.84, 3.08, 9.588], [3.871, 1.809, 12.329], [2.698, 8.654, 13.405], [4.636, 5.348, 11.02], [6.016, 10.154, 7.459], [11.406, 0.986, 2.785], [7.04, 8.035, 8.902], [4.258, 2.752, 8.108], [6.9, 3.505, 13.942], [6.942, 3.517, 5.289], [7.921, 10.759, 3.072], [13.757, 9.59, 11.528], [2.852, 8.04, 9.426], [11.108, 7.151, 10.331], [9.71, 1.033, 6.385]]}}, "notes_on_the_results": {"why_null": "Values of youngs_modulus_gpa, bulk_modulus_gpa and shear_modulus_gpa that aren't known to be sound are left out."}, "run_times": ["melt and quench on a learned NEP in LAMMPS, and an anneal on PET-MAD-S 1.6, 6 runs (97 to 103 atoms): 1,506 to 1,629 s each on 4 vCPUs (AMD EPYC).", "r²SCAN+rVV10 relaxation in our DFT code, 6 runs (97 to 103 atoms): 110 to 352 s each on 8 vCPUs (AMD EPYC, Intel Xeon).", "r²SCAN optical spectrum and HSE06 levels in our DFT code, 6 runs (97 to 103 atoms): 148 to 242 s each on 16 vCPUs (AMD EPYC, Intel Xeon)."]}